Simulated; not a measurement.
{"series": "Ions by the loss of OH from HfCp(OH)ₙ, in the gas", "what_changes": "the number of OH ligands, n", "about": "These values are gathered from the members' own records, and the series may have further members that aren't given here. A pair of members is compared in the methods that have both. The methods disagree on it if two put it in opposite orders, each by more than any stated margin, and it's otherwise too close to tell if one is within that margin. Signs are counted likewise. A percentage is null where the mean size is within the margin. Agreement between methods doesn't show that they're right.", "quantities": [{"quantity": "the threshold at 0 K of dissociative attachment, with the electron on what is lost, in eV", "methods_and_checks": ["A threshold is the least energy that an electron has to bring for the parts at rest, with no barrier or resonance calculated, and a negative one means that the step gives out energy. Single points in PySCF, in a triple-zeta basis with diffuse functions (quadruple zeta for CCSD(T)), on ωB97X-D3(BJ) structures, with a shared spin–orbit shift and, unless the value is vertical, zero-point energy. A member may never have been made. Each ion has the lowest form that any start reached. Other isomers weren't searched for, and may lie lower. Thresholds of attachment aren't checked against measurements."], "members": [{"member": "e⁻ + HfCp(OH) → HfCp + OH⁻", "note": "In ωB97M-V, HfCp(OH) is a mixture of spins (⟨S²⟩ is 0.31, against 0.00 for a pure singlet), and no energy is corrected for that. In the reference determinant of CCSD(T), HfCp is a mixture of spins (⟨S²⟩ is 0.97, against 0.75 for a pure doublet), which makes CCSD(T) and B2GP-PLYP-D3(BJ) less sure.", "ωB97M-V": 4.05, "PBE0-D3(BJ)": 4.03, "r²SCAN-D4": 4.1, "B2GP-PLYP-D3(BJ)": 4.05, "CCSD(T)": 3.86}, {"member": "e⁻ + HfCp(OH)2 → HfCp(OH) + OH⁻", "note": "In ωB97M-V, HfCp(OH) is a mixture of spins (⟨S²⟩ is 0.31, against 0.00 for a pure singlet), and no energy is corrected for that.", "ωB97M-V": 3.74, "PBE0-D3(BJ)": 3.87, "r²SCAN-D4": 3.98, "B2GP-PLYP-D3(BJ)": 3.85, "CCSD(T)": 3.74}, {"member": "e⁻ + HfCp(OH)3 → HfCp(OH)2 + OH⁻", "ωB97M-V": 3.67, "PBE0-D3(BJ)": 3.61, "r²SCAN-D4": 3.63, "B2GP-PLYP-D3(BJ)": 3.64}], "agreement": {"margin": 0.05, "all methods": {"on_each_member's_sign": {"agree": 3, "disagree": 0}, "on_each_pair's_order": {"agree": 3, "disagree": 0}}, "PBE0-D3(BJ) against ωB97M-V": {"on_each_member's_sign": {"agree": 3, "disagree": 0}, "on_each_pair's_order": {"agree": 3, "disagree": 0}, "mean_difference": 0.0167, "mean_absolute_difference_as_percent_of_the_mean_size": 1.8, "mean_absolute_difference_in_changes_between_members_as_percent_of_their_mean_size": 50.0}, "r²SCAN-D4 against ωB97M-V": {"on_each_member's_sign": {"agree": 3, "disagree": 0}, "on_each_pair's_order": {"agree": 3, "disagree": 0}, "mean_difference": 0.0833, "mean_absolute_difference_as_percent_of_the_mean_size": 2.9, "mean_absolute_difference_in_changes_between_members_as_percent_of_their_mean_size": 73.7}, "B2GP-PLYP-D3(BJ) against ωB97M-V": {"on_each_member's_sign": {"agree": 3, "disagree": 0}, "on_each_pair's_order": {"agree": 3, "disagree": 0}, "mean_difference": 0.0267, "mean_absolute_difference_as_percent_of_the_mean_size": 1.2, "mean_absolute_difference_in_changes_between_members_as_percent_of_their_mean_size": 36.8}, "CCSD(T) against ωB97M-V": {"on_each_member's_sign": {"agree": 2, "disagree": 0}, "on_each_pair's_order": {"agree": 1, "disagree": 0}, "mean_difference": -0.095, "mean_absolute_difference_as_percent_of_the_mean_size": 2.4, "mean_absolute_difference_in_changes_between_members_as_percent_of_their_mean_size": 61.3}}}, {"quantity": "the threshold at 0 K of dissociative ionisation, in eV", "methods_and_checks": ["A threshold is the least energy that an electron has to bring for the parts at rest, with no barrier or resonance calculated, and a negative one means that the step gives out energy. Single points in PySCF, in a triple-zeta basis with diffuse functions (quadruple zeta for CCSD(T)), on ωB97X-D3(BJ) structures, with a shared spin–orbit shift and, unless the value is vertical, zero-point energy. A member may never have been made. Each ion has the lowest form that any start reached. Other isomers weren't searched for, and may lie lower. The check that follows covers only the members that are marked as within it. On 16 measured thresholds of dissociative ionisation (of halomethanes, three hydrides and three carbonyls), ωB97M-V is off by a mean of 0.25 eV (2.1%), which passes the limit of 3% that was set beforehand, as do its trends."], "members": [{"member": "e⁻ + HfCp(OH) → HfCp⁺ + OH + 2 e⁻", "note": "The methods disagree on the spin of HfCp⁺: the triplet is lower in PBE0-D3(BJ) and r²SCAN-D4, by up to 0.08 eV. The relaxed HfCp⁺ is taken as the singlet in every method. In ωB97M-V, HfCp(OH) is a mixture of spins (⟨S²⟩ is 0.31, against 0.00 for a pure singlet), and no energy is corrected for that. Its own record has more doubts.", "ωB97M-V": 11.72, "PBE0-D3(BJ)": 11.52, "r²SCAN-D4": 11.61, "B2GP-PLYP-D3(BJ)": 11.72, "CCSD(T)": 11.81}, {"member": "e⁻ + HfCp(OH)2 → HfCp(OH)⁺ + OH + 2 e⁻", "ωB97M-V": 11.54, "PBE0-D3(BJ)": 11.39, "r²SCAN-D4": 11.54, "B2GP-PLYP-D3(BJ)": 11.57, "CCSD(T)": 11.63}, {"member": "e⁻ + HfCp(OH)3 → HfCp(OH)2⁺ + OH + 2 e⁻", "ωB97M-V": 11.19, "PBE0-D3(BJ)": 11.05, "r²SCAN-D4": 11.19, "B2GP-PLYP-D3(BJ)": 11.22}], "agreement": {"margin": 0.05, "all methods": {"on_each_member's_sign": {"agree": 3, "disagree": 0}, "on_each_pair's_order": {"agree": 3, "disagree": 0}}, "PBE0-D3(BJ) against ωB97M-V": {"on_each_member's_sign": {"agree": 3, "disagree": 0}, "on_each_pair's_order": {"agree": 3, "disagree": 0}, "mean_difference": -0.163, "mean_absolute_difference_as_percent_of_the_mean_size": 1.4, "mean_absolute_difference_in_changes_between_members_as_percent_of_their_mean_size": 11.3}, "r²SCAN-D4 against ωB97M-V": {"on_each_member's_sign": {"agree": 3, "disagree": 0}, "on_each_pair's_order": {"agree": 3, "disagree": 0}, "mean_difference": -0.0367, "mean_absolute_difference_as_percent_of_the_mean_size": 0.3, "mean_absolute_difference_in_changes_between_members_as_percent_of_their_mean_size": 20.8}, "B2GP-PLYP-D3(BJ) against ωB97M-V": {"on_each_member's_sign": {"agree": 3, "disagree": 0}, "on_each_pair's_order": {"agree": 3, "disagree": 0}, "mean_difference": 0.02, "mean_absolute_difference_as_percent_of_the_mean_size": 0.2, "mean_absolute_difference_in_changes_between_members_as_percent_of_their_mean_size": 5.7}, "CCSD(T) against ωB97M-V": {"on_each_member's_sign": {"agree": 2, "disagree": 0}, "on_each_pair's_order": {"agree": 1, "disagree": 0}, "mean_difference": 0.09, "mean_absolute_difference_as_percent_of_the_mean_size": 0.8, "mean_absolute_difference_in_changes_between_members_as_percent_of_their_mean_size": 0.0}}}, {"quantity": "the threshold at 0 K of dissociative attachment, with the electron on what remains, in eV", "methods_and_checks": ["A threshold is the least energy that an electron has to bring for the parts at rest, with no barrier or resonance calculated, and a negative one means that the step gives out energy. Single points in PySCF, in a triple-zeta basis with diffuse functions (quadruple zeta for CCSD(T)), on ωB97X-D3(BJ) structures, with a shared spin–orbit shift and, unless the value is vertical, zero-point energy. A member may never have been made. Each ion has the lowest form that any start reached. Other isomers weren't searched for, and may lie lower. Thresholds of attachment aren't checked against measurements."], "members": [{"member": "e⁻ + HfCp(OH) → HfCp⁻ + OH", "note": "In ωB97M-V, HfCp(OH) is a mixture of spins (⟨S²⟩ is 0.31, against 0.00 for a pure singlet), and no energy is corrected for that. In the reference determinant of CCSD(T), HfCp⁻ is a mixture of spins (⟨S²⟩ is 2.22, against 2.00 for a pure triplet), which makes CCSD(T) and B2GP-PLYP-D3(BJ) less sure.", "ωB97M-V": 5.52, "PBE0-D3(BJ)": 5.12, "r²SCAN-D4": 5.17, "B2GP-PLYP-D3(BJ)": 5.49, "CCSD(T)": 5.25}, {"member": "e⁻ + HfCp(OH)2 → HfCp(OH)⁻ + OH", "note": "In the reference determinant of B2GP-PLYP-D3(BJ), HfCp(OH)⁻ is a mixture of spins (⟨S²⟩ is 1.05, against 0.75 for a pure doublet), which makes B2GP-PLYP-D3(BJ) less sure.", "ωB97M-V": 5.25, "PBE0-D3(BJ)": 5.18, "r²SCAN-D4": 5.28, "B2GP-PLYP-D3(BJ)": 5.35, "CCSD(T)": 5.14}, {"member": "e⁻ + HfCp(OH)3 → HfCp(OH)2⁻ + OH", "ωB97M-V": 5.32, "PBE0-D3(BJ)": 5.11, "r²SCAN-D4": 5.18, "B2GP-PLYP-D3(BJ)": 5.21}], "agreement": {"margin": 0.05, "all methods": {"on_each_member's_sign": {"agree": 3, "disagree": 0}, "on_each_pair's_order": {"agree": 0, "disagree": 2, "too_close_to_tell": 1}}, "PBE0-D3(BJ) against ωB97M-V": {"on_each_member's_sign": {"agree": 3, "disagree": 0}, "on_each_pair's_order": {"agree": 0, "disagree": 2, "too_close_to_tell": 1}, "mean_difference": -0.227, "mean_absolute_difference_as_percent_of_the_mean_size": 4.2, "mean_absolute_difference_in_changes_between_members_as_percent_of_their_mean_size": 122.2}, "r²SCAN-D4 against ωB97M-V": {"on_each_member's_sign": {"agree": 3, "disagree": 0}, "on_each_pair's_order": {"agree": 0, "disagree": 2, "too_close_to_tell": 1}, "mean_difference": -0.153, "mean_absolute_difference_as_percent_of_the_mean_size": 3.2, "mean_absolute_difference_in_changes_between_members_as_percent_of_their_mean_size": 140.7}, "B2GP-PLYP-D3(BJ) against ωB97M-V": {"on_each_member's_sign": {"agree": 3, "disagree": 0}, "on_each_pair's_order": {"agree": 2, "disagree": 1}, "mean_difference": -0.0133, "mean_absolute_difference_as_percent_of_the_mean_size": 1.5, "mean_absolute_difference_in_changes_between_members_as_percent_of_their_mean_size": 77.8}, "CCSD(T) against ωB97M-V": {"on_each_member's_sign": {"agree": 2, "disagree": 0}, "on_each_pair's_order": {"agree": 1, "disagree": 0}, "mean_difference": -0.19, "mean_absolute_difference_as_percent_of_the_mean_size": 3.5, "mean_absolute_difference_in_changes_between_members_as_percent_of_their_mean_size": 59.3}}}]}